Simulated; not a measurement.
{"formula": "C4H3ClO4", "space_group": "P2_1/c", "property": "Bader charges", "method": {"name": "r²SCAN+rVV10, with Bader's analysis of the density", "program": "our DFT code", "known_error": "In our tests on over 100 crystals, our DFT code's and VASP's mean charges of an element differed by 0.01 e in the median, and by about 0.3 e at most, in perchlorates, where our DFT code's match a calculation with all the electrons."}, "notes": ["Sites are numbered by element in the order of the structure's list, and are given only where an element's atoms differ by 0.05 e or more.", "A Bader charge is not an oxidation state: in a salt it's usually smaller, and in an alloy it also counts how the atoms share the space.", "Our own script averages the atoms' charges, and gives any maximum of the density on a bond between two like atoms of a non-metal or metalloid to those atoms.", "The remaining notes are on the crystal's structure and ground state.", "In a crystal of molecules, the gap in r²SCAN+rVV10 was typically 35 to 45% narrower than by G₀W₀ in our tests."], "structure": {"cell": {"a": 7.571, "b": 4.903, "c": 15.285, "beta": 92.56}, "sites": [["C", "4e", 0.1302, 0.2155, 0.0662], ["C", "4e", 0.1312, 0.0427, 0.1336], ["C", "4e", 0.2933, 0.5389, 0.6881], ["C", "4e", 0.295, 0.1693, 0.5362], ["H", "4e", 0.0063, 0.2232, 0.534], ["H", "4e", 0.3874, 0.6143, 0.9637], ["H", "4e", 0.4576, 0.6648, 0.2059], ["O", "4e", 0.27, 0.5301, 0.9799], ["O", "4e", 0.3497, 0.7184, 0.1692], ["O", "4e", 0.3525, 0.1105, 0.2463], ["O", "4e", 0.4415, 0.2452, 0.0622], ["Cl", "4e", 0.0598, 0.0993, 0.8314]], "relaxed_in": "r²SCAN+rVV10", "starting_structure": "a measured one from the Crystallography Open Database"}, "values": {"mean_charges_e": {"C": 0.9, "H": 0.49, "O": -1.23, "Cl": -0.15}, "charges_of_unlike_sites_e": {"C1": 0.09, "C2": 0.03, "C3": 1.79, "C4": 1.68, "H1": 0.14, "H2": 0.66, "H3": 0.67}, "mean_basin_volumes_Å3": {"C": 7.5, "H": 2.7, "O": 17.1, "Cl": 29.6}}, "ground_state": {"method": "r²SCAN+rVV10", "program": "our DFT code", "energy_above_hull_meV_per_atom": 213, "magnetic_order": "none"}, "notes_on_the_results": {"notes": ["The basins leave out 4% of the cell, where the density is under 0.001 electrons per bohr³.", "The remaining notes are on the crystal's structure and ground state.", "Its volume ends 6% smaller than in the measured structure from which it began. The calculation leaves out thermal and zero-point expansion."]}, "run_times": {"this_property": ["Our DFT code, r²SCAN+rVV10 single point with Bader charges (48 atoms, 72 k-points): 40 s on 16 vCPUs (Intel Xeon)."]}}